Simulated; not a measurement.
{"formula": "Y4Rh9Ga5", "space_group": "R-3m", "property": "electric field gradients and quadrupole couplings", "method": {"name": "r²SCAN", "program": "dft", "known_error": "In our tests on 74 crystals, 83 quadrupole couplings of various elements lay typically 10% from the measured ones, and within 25% four times in five, though small ones can be far off."}, "notes": ["The gradients are for atoms at rest. Vzz is the tensor's principal value of largest size. A coupling is the size of eQVzz/h, for the isotope's tabulated quadrupole moment Q (Stone, IAEA, INDC(NDS)-0833, 2021). A site's number counts its element's sites in the structure's order."], "caution": "Some of these results are doubtful; see the notes after them.", "values": {"sites": {"Y1": {"Vzz_1e21_V_per_m2": 2.25, "asymmetry": 0.0}, "Y2": {"Vzz_1e21_V_per_m2": 5.46, "asymmetry": 0.0}, "Rh1": {"Vzz_1e21_V_per_m2": -8.02, "asymmetry": 0.97}, "Rh2": {"Vzz_1e21_V_per_m2": -10.3, "asymmetry": 0.29}, "Ga1": {"Vzz_1e21_V_per_m2": -7.79, "asymmetry": 0.0, "Vzz_axis": "along c", "isotope": "69Ga", "quadrupole_coupling_size_MHz": 32.2, "highest_NQR_line_MHz": 16.1}, "Ga2": {"Vzz_1e21_V_per_m2": -8.07, "asymmetry": 0.0, "Vzz_axis": "along c", "isotope": "69Ga", "quadrupole_coupling_size_MHz": 33.4, "highest_NQR_line_MHz": 16.7}, "Ga3": {"Vzz_1e21_V_per_m2": -9.4, "asymmetry": 0.0, "Vzz_axis": "along c", "isotope": "69Ga", "quadrupole_coupling_size_MHz": 38.9, "highest_NQR_line_MHz": 19.4}}}, "structure": {"cell": {"a": 5.531, "c": 34.754}, "sites": [["Y", "6c", 0, 0, 0.3528], ["Y", "6c", 0, 0, 0.4512], ["Rh", "9d", 0.5, 0, 0.5], ["Rh", "18h", 0.1642, 0.8358, 0.7226], ["Ga", "3a", 0, 0, 0], ["Ga", "6c", 0, 0, 0.1109], ["Ga", "6c", 0, 0, 0.2219]], "relaxed_in": "r²SCAN", "starting_structure": "a guess, made by putting other elements into another crystal's structure, and relaxing or resizing it with learned potentials"}, "ground_state": {"method": "r²SCAN", "program": "dft", "energy_above_hull_meV_per_atom": 0, "magnetic_order": "none"}, "notes_on_the_results": {"notes": ["By Löwdin's projections, Ga1's p orbital along the axis of Vzz holds 0.84 electrons, and the two across it 0.77 each on average; Ga2's p orbital along the axis of Vzz holds 0.81 electrons, and the two across it 0.72 each on average; Ga3's p orbital along the axis of Vzz holds 0.85 electrons, and the two across it 0.72 each on average. These counts move charge from anions to cations, so they compare only between sites with like neighbours, and to about 0.03 electron. In our tests an imbalance of under 0.2 electron followed the gradient poorly.", "At Y1, Y2, Rh1 and Rh2, a coarser mesh of k-points may change the gradient by up to a quarter, or by 0.04 × 10²¹ V/m² where it is small.", "Where the asymmetry is near 1, Vzz's sign and axis say little."]}, "run_times": {"this_property": ["r²SCAN single point with electric field gradients, 2 runs (18 atoms): 17 s (392 k-points) and 18 s (722 k-points) on 16 vCPUs.", "r²SCAN single point (18 atoms, 392 k-points): 18 s on 16 vCPUs (AMD EPYC).", "Together these used 14 vCPU-minutes."]}}